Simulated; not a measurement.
{"formula": "Ca2CeCl8", "space_group": "C2/m", "property": "refractive index and optical absorption", "method": {"name": "r²SCAN+rVV10 by independent particles, moved to HSE06's gap, without excitons, local fields, phonons or spin–orbit coupling", "program": "dft", "known_error": "In our tests on 54 crystals with direct gaps over 1.2 eV, it missed the refractive index measured below the gap by 3% on average, while Abbe numbers were about a quarter too high, and absorption near the edge was often only half the measured."}, "notes": ["The onsets share the error of HSE06's gap. In our three tests on gaps that end in an empty f level, HSE06 without spin–orbit coupling lay 0 to 1.1 eV above the measured optical gap.", "Coordinates of k are in the reciprocal axes of the conventional cell."], "caution": "Some of these results are doubtful; see the notes after them.", "values": {"refractive_index_at_long_wavelengths": 1.86, "electronic_permittivity": 3.47, "refractive_index_at_589_nm": 1.97, "refractive_index_at_589_nm_by_polarisation": {"along b": 1.9, "at 32° from c": 1.98, "at 14° from a": 2.04}, "birefringence_at_long_wavelengths": 0.103, "birefringence_at_589_nm": 0.133, "abbe_number": null, "onset_of_direct_absorption_at_1_per_μm_eV": 2.44, "onset_above_band_gap_eV": 0.19, "onset_of_direct_absorption_at_10_per_μm_eV": 3.25, "direct_absorption_at_589_nm_per_μm": 0, "efficiency_of_an_ideal_solar_cell_0.5_μm_thick_by_direct_absorption_percent": 13.6}, "structure": {"cell": {"a": 11.53, "b": 8.774, "c": 6.189, "beta": 107.27}, "sites": [["Ca", "4i", 0.341, 0, 0.5728], ["Ce", "2a", 0, 0, 0], ["Cl", "4i", 0.1334, 0, 0.7328], ["Cl", "4i", 0.4217, 0, 0.2116], ["Cl", "8j", 0.1537, 0.2, 0.253]], "relaxed_in": "r²SCAN+rVV10", "starting_structure": "a calculated one from the Alexandria database"}, "ground_state": {"method": "r²SCAN+rVV10", "program": "dft", "energy_above_hull_meV_per_atom": 70, "magnetic_order": "none"}, "notes_on_the_results": {"notes": ["Every transition is moved up by 1.26 eV, which makes the least direct gap 2.27 eV, as in HSE06. The band gap in HSE06 is 2.25 eV, and without phonons nothing is absorbed between the two.", "The transition across r²SCAN+rVV10's least direct gap, at a point near k = (0.03, 0, −0.27), is forbidden or nearly so: its Kane energy 2|p|²/m is under 0.01 eV. No transition at that point up to 3.0 eV higher has a mean Kane energy of 1 eV.", "Some polarisation reaches 1 per μm at 2.29 eV, and at 2.53 eV all of them do, a spread of 0.25 eV. The first polarisation lies along b and the last at 16° from c, 90° apart. In between, the strongest absorption falls back to 1.2 per μm, at 2.37 eV.", "Up to 9 eV, the mean ε₂, smoothed by 0.1 eV, has peaks of 1.7 at 3.4 eV, 0.87 at 5.8 eV, 2.5 at 7.5 eV and 3.0 at 8.1 eV.", "The mean index rises by 0.1373 from 656 to 486 nm, for an Abbe number of 7.1, which doesn't count, since the crystal absorbs at or near those wavelengths.", "Sunlight (AM1.5G) offers 9.8 mA/cm² above the band gap of 2.25 eV, of which a film 500 nm thick on a mirror, with no reflection at its front, absorbs 7.6. With only the radiative loss of a perfect absorber with that gap, a film's efficiency would be 13.6%. That is as uncertain as the absorption near the edge.", "The shift exceeds the gap that it corrects, so the strength of the absorption near the edge is uncertain. r²SCAN+rVV10 misplaces the f levels of Ce, so the transitions from or to them are unreliable.", "Spin–orbit coupling, which is left out, narrows the band gap by 0.10 eV, and may move the onsets by as much.", "The remaining notes are on the crystal's structure and ground state.", "At its size, the gap in r²SCAN+rVV10 is typically 20 to 40% too narrow, by our tests, and can be under half the real one."]}, "run_times": {"this_property": ["HSE06 single point with band energies (11 atoms, 60 k-points, bands at 5 k-points): 2.9 min on 16 vCPUs (Intel Xeon).", "r²SCAN+rVV10 single point with independent-particle optics (11 atoms, 60 k-points, 120 bands, k·p interpolation between the k-points): 45 s on 4 vCPUs (Intel Xeon).", "r²SCAN+rVV10 single point with independent-particle optics (11 atoms, 60 k-points, 1 k-point for the optics, 40 empty bands): 43 s on 4 vCPUs (Intel Xeon).", "Together these used 52 vCPU-minutes."]}}